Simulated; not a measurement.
{"material": "amorphous Si₆₆N₃₄ at 2.445 g/cm³", "family": "covalent amorphous films", "design": {"base": "Si", "second": "N", "second_percent": 34, "third": null, "third_percent": 0, "fourth": null, "fourth_percent": 0, "packing": 92}, "nominal_atomic_percent": {"N": 34.0, "Si": 66.0}, "method": "One cell of this glass, which learned potentials quenched from the melt and DFT then relaxed. One cell's values scatter about the glass's. Springs hindered gas molecules from forming while it was hot, and where there is Si they also hinder any O from bonding to C or H. The density is an input. So fast a quench leaves far more dangling bonds than a real film has, and the composition may really crystallise or unmix. VASP then calculated the cells in r²SCAN+rVV10 at one k-point, without spin. A cell counts as relaxed if no force is over 0.15 eV/Å. A learned potential proposes how the ions follow a strain or a field, and directions in which it slides are pinned. That can leave one cell's modulus a fifth too high. The moduli are Voigt's averages, an upper bound. Neighbours are counted within 0.4 Å of the sum of their covalent radii but not across four-membered rings, and their means are over the atoms other than hydrogen. The mean bond length averages each kind of bond's median, and leaves out bonds to hydrogen. The formation energy is from the elements' crystals and molecules, whose runs had their own cutoff and k-meshes, with no correction. The electrons' responses are plain r²SCAN's. The spectrum is of independent electrons on a finer mesh, with the empty bands raised by HSE06's shift. The index is at 633 nm, from ε∞ in a finite field, with that spectrum's dispersion. A defect's absorption can pull a cell's index below √ε∞.", "check_against_measurements": {"summary": "Against measurements on deposited films, at their measured densities, this method's mean error, and its root-mean-square error in a change, were: Young's modulus 15% high and 31% (9 cases, and 4 with no value); index 31% high and 76% (10 cases, and 7 with no value); dielectric constant κ 4% low and 23% (13 cases, and 1 with no value). Over amorphous materials of all sorts, they were 1% high and 2% for 50 bond lengths, and 1% high and 13% for 53 coordination numbers. The index did no better than predicting no change. No formation energy or thermal conductivity was compared.", "properties": {"Young's modulus": {"bar": "missed, with an error in a change of 31%, against a bar of 22% and 143% for predicting no change", "least_change_taken_as_resolved": "37%"}, "dielectric constant κ": {"bar": "missed, with an error in a change of 23%, against a bar of 15% and 40% for predicting no change", "least_change_taken_as_resolved": "27%"}, "mean bond length": {"bar": "missed, with an error in a change of 2.7% among films, against a bar of 2% and 22% for predicting no change", "least_change_taken_as_resolved": "4%"}, "mean coordination number": {"bar": "missed, with an error in a change of 13% (15% among films), against a bar of 10% and 69% for predicting no change", "least_change_taken_as_resolved": "17%"}}, "failed": {"refractive index": "an error in a change of 76%, against a bar of 3.5% and 18% for predicting no change"}}, "doubts": ["Its gap in r²SCAN is under 0.25 eV on the spectrum's finer mesh, and defect levels often inflate such a cell's ε∞, which here is 9.4."], "atoms_in_the_cell": {"N": 34, "Si": 66}, "density_g_per_cm3": 2.445, "youngs_modulus_gpa": 150.063, "mean_coordination": 3.6, "mean_bond_length_angstrom": 2.036, "formation_energy_ev_per_atom": -0.469, "pressure_gpa": -5.121, "static_dielectric_constant": 12.834, "refractive_index": 3.119, "bulk_modulus_gpa": 92.085, "shear_modulus_gpa": 61.081, "electronic_dielectric_constant": 9.425, "hse06_gap_between_levels_at_gamma_ev": 0.583, "failures": [], "structure_from_the_learned_potential": {"cubic_cell_side_angstrom": 11.653, "positions_angstrom": {"N": [[5.902, 1.752, 11.419], [7.222, 10.921, 11.372], [5.624, 6.241, 5.18], [7.254, 6.792, 9.663], [9.358, 5.741, 10.452], [9.161, 7.97, 2.888], [5.128, 11.291, 1.604], [8.53, 8.5, 0.022], [6.821, 9.204, 2.202], [2.874, 1.496, 9.319], [7.86, 3.49, 0.874], [8.671, 5.28, 7.596], [10.553, 2.818, 1.415], [8.101, 9.527, 9.06], [7.156, 7.702, 7.013], [3.084, 1.303, 0.564], [4.927, 11.299, 9.831], [7.208, 3.825, 5.777], [6.545, 4.719, 3.051], [5.273, 8.719, 8.736], [5.384, 4.39, 0.47], [5.303, 9.011, 11.506], [11.159, 6.428, 4.041], [9.318, 5.067, 2.673], [5.028, 2.311, 2.428], [0.434, 1.131, 11.131], [9.241, 1.823, 10.725], [9.105, 2.492, 7.908], [7.095, 1.064, 8.982], [10.091, 10.734, 10.994], [10.986, 0.169, 1.872], [7.331, 3.797, 9.804], [8.353, 6.188, 4.966], [7.604, 6.441, 1.032]], "Si": [[6.187, 0.897, 7.406], [10.548, 0.673, 10.31], [10.136, 0.94, 7.915], [0.104, 1.592, 6.276], [4.789, 1.254, 1.046], [3.01, 8.653, 2.108], [3.145, 3.704, 4.913], [4.487, 7.702, 0.624], [0.544, 5.752, 2.748], [8.128, 5.305, 9.251], [4.291, 5.564, 11.412], [9.502, 6.463, 3.693], [2.149, 5.085, 0.453], [8.224, 6.896, 11.117], [11.05, 6.052, 10.279], [8.497, 1.056, 4.542], [0.955, 6.021, 6.944], [2.65, 10.388, 7.582], [6.56, 3.379, 11.374], [2.884, 0.394, 3.94], [9.225, 0.223, 2.38], [8.874, 10.328, 7.612], [6.347, 0.417, 10.389], [3.369, 5.185, 9.309], [10.021, 9.523, 2.928], [4.293, 10.477, 2.971], [3.945, 5.838, 5.284], [0.539, 6.799, 0.58], [2.213, 1.84, 2.023], [4.63, 1.995, 4.164], [2.471, 3.093, 8.77], [6.268, 9.519, 3.967], [5.938, 7.874, 5.739], [6.168, 10.147, 0.871], [11.435, 9.494, 4.976], [6.621, 2.208, 5.458], [0.675, 7.309, 4.978], [8.57, 6.772, 6.599], [2.163, 0.737, 10.785], [0.095, 1.553, 1.18], [6.935, 8.205, 8.668], [9.028, 2.225, 0.779], [1.346, 11.26, 5.673], [2.539, 6.927, 3.649], [2.72, 4.142, 2.617], [8.785, 3.746, 6.672], [4.233, 8.591, 7.309], [10.638, 3.903, 2.773], [10.97, 10.329, 0.907], [8.216, 2.339, 9.364], [3.174, 6.508, 7.38], [4.581, 9.613, 10.049], [1.118, 4.376, 10.154], [1.275, 9.043, 0.434], [4.04, 0.406, 8.496], [6.905, 5.178, 4.717], [7.824, 4.911, 1.856], [7.418, 10.959, 5.803], [8.534, 9.953, 10.72], [5.121, 4.057, 2.202], [10.17, 2.728, 4.947], [10.242, 8.564, 6.896], [1.526, 3.513, 6.67], [2.233, 9.985, 10.061], [0.032, 7.474, 8.478], [7.985, 8.046, 1.646]]}}, "structure_relaxed_by_dft": {"cubic_cell_side_angstrom": 11.653, "positions_angstrom": {"N": [[5.904, 1.754, 11.42], [7.21, 10.9, 11.368], [5.649, 6.251, 5.173], [7.246, 6.79, 9.655], [9.349, 5.742, 10.453], [9.145, 7.962, 2.885], [5.144, 11.296, 1.618], [8.508, 8.486, 0.031], [6.778, 9.166, 2.198], [2.877, 1.503, 9.319], [7.851, 3.48, 0.874], [8.683, 5.279, 7.587], [10.558, 2.8, 1.419], [8.094, 9.515, 9.075], [7.177, 7.706, 7.009], [3.092, 1.256, 0.549], [4.926, 11.312, 9.82], [7.227, 3.824, 5.763], [6.534, 4.716, 3.052], [5.275, 8.742, 8.707], [5.375, 4.403, 0.468], [5.222, 9.037, 11.496], [11.166, 6.412, 4.04], [9.313, 5.047, 2.681], [5.047, 2.304, 2.438], [0.433, 1.088, 11.131], [9.238, 1.8, 10.736], [9.121, 2.486, 7.911], [7.106, 1.062, 8.983], [10.096, 10.698, 10.995], [10.934, 0.146, 1.827], [7.342, 3.791, 9.804], [8.37, 6.191, 4.965], [7.594, 6.421, 1.034]], "Si": [[6.207, 0.917, 7.406], [10.545, 0.649, 10.306], [10.144, 0.942, 7.906], [0.137, 1.611, 6.288], [4.799, 1.25, 1.05], [2.992, 8.68, 2.178], [3.121, 3.729, 4.888], [4.402, 7.74, 0.606], [0.572, 5.732, 2.763], [8.13, 5.303, 9.24], [4.263, 5.552, 11.408], [9.513, 6.455, 3.691], [2.121, 5.121, 0.485], [8.211, 6.885, 11.116], [11.037, 6.102, 10.263], [8.498, 1.055, 4.524], [0.971, 6.082, 7.004], [2.669, 10.426, 7.545], [6.556, 3.384, 11.368], [2.874, 0.405, 3.928], [9.206, 0.267, 2.367], [8.901, 10.3, 7.641], [6.349, 0.416, 10.388], [3.371, 5.192, 9.287], [10.013, 9.502, 2.918], [4.302, 10.496, 2.986], [3.963, 5.85, 5.256], [0.501, 6.808, 0.612], [2.216, 1.804, 2.006], [4.622, 1.999, 4.175], [2.413, 3.099, 8.821], [6.275, 9.52, 3.971], [5.969, 7.879, 5.733], [6.15, 10.135, 0.863], [11.411, 9.489, 5.001], [6.624, 2.215, 5.457], [0.662, 7.309, 4.997], [8.614, 6.784, 6.596], [2.165, 0.697, 10.762], [0.095, 1.526, 1.179], [6.928, 8.204, 8.659], [9.014, 2.208, 0.787], [1.336, 11.271, 5.652], [2.535, 6.942, 3.676], [2.682, 4.069, 2.581], [8.802, 3.741, 6.669], [4.229, 8.599, 7.283], [10.629, 3.888, 2.787], [10.987, 10.298, 0.895], [8.225, 2.333, 9.367], [3.206, 6.5, 7.354], [4.547, 9.638, 9.998], [1.135, 4.482, 10.137], [1.332, 9.015, 0.442], [4.056, 0.439, 8.485], [6.923, 5.187, 4.712], [7.82, 4.893, 1.86], [7.476, 10.98, 5.841], [8.528, 9.931, 10.726], [5.105, 4.057, 2.209], [10.183, 2.708, 4.955], [10.285, 8.544, 6.974], [1.524, 3.542, 6.689], [2.186, 9.929, 9.957], [0.176, 7.625, 8.604], [7.963, 8.024, 1.648]]}}, "run_times": ["melt and quenches on learned NEPs in LAMMPS, and an anneal on PET-MAD-S 1.6, 6 runs (100 atoms): 4,116 to 6,666 s each on 4 vCPUs (AMD EPYC).", "r²SCAN+rVV10 relaxation in VASP, 6 runs (100 atoms): 488 to 1,319 s each on 16 vCPUs (AMD EPYC, Intel Xeon).", "r²SCAN response to a field in VASP, with no result, 2 runs: 90 to 6,215 s each on 16 vCPUs (AMD EPYC, Intel Xeon).", "r²SCAN+rVV10 elastic constants in VASP, 6 runs (100 atoms): 1,020 to 1,833 s each on 16 vCPUs (AMD EPYC, Intel Xeon).", "HSE06 levels in VASP, 4 runs (100 atoms): 106 to 225 s each on 16 vCPUs (AMD EPYC, Intel Xeon).", "r²SCAN optical spectrum in VASP, 4 runs (100 atoms): 484 to 1,356 s each on 16 vCPUs (AMD EPYC, Intel Xeon).", "r²SCAN response to a field in VASP, 2 runs (100 atoms): 1,411 to 1,719 s each on 16 vCPUs (AMD EPYC, Intel Xeon).", "r²SCAN+rVV10 force constants in VASP, 2 runs (100 atoms): 557 to 748 s each on 16 vCPUs (AMD EPYC)."]}